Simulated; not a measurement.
{"formula": "TaAl3", "space_group": "I4/mmm", "property": "relaxed structure and ground state", "method": {"name": "r²SCAN0", "program": "dft", "in_general": "The crystal is relaxed with density functional theory in a plane-wave PAW code, using r²SCAN0, a hybrid of r²SCAN with a quarter of exact exchange, with spin. DFT starts from a learned potential's guess (PET-MAD or PET-OMat) where that lies near the starting structure, and from the starting structure too where the guess goes far. A few collinear magnetic orders are tried wherever a moment survives, and the relaxation keeps the starting symmetry unless such an order lowers it. All this is at 0 K, for perfectly ordered crystals, without zero-point energy, spin–orbit coupling, a Hubbard U or long-range dispersion forces. Here r²SCAN relaxes each crystal first and searches its magnetic orders. r²SCAN0 then relaxes it again on a coarser k-mesh, and its energy is corrected to the usual mesh by the change that r²SCAN shows between the two. In HSE06, where we tested it, that leaves an error of about 2 meV per atom in an insulator, and up to 20 in a metal. Where both functionals give a crystal no moments and a gap of over 0.15 eV, and r²SCAN shows that the coarser mesh displaces its structure, that is corrected in the same way."}, "notes": ["r²SCAN0 began from r²SCAN's result, and ran on a coarser k-mesh. Its energy is corrected to the usual mesh by the change that r²SCAN shows between the two, which in a metal leaves it uncertain by 5 to 20 meV per atom."], "structure": {"cell": {"a": 3.82, "c": 8.49}, "sites": [["Ta", "2a", 0, 0, 0], ["Al", "2b", 0, 0, 0.5], ["Al", "4d", 0, 0.5, 0.25]], "relaxed_in": "r²SCAN0", "starting_structure": "a measured one from the Crystallography Open Database", "before_relaxation": {"space_group": "I4/mmm", "cell": {"a": 3.841, "c": 8.54}, "sites": [["Ta", "2a", 0, 0, 0], ["Al", "2b", 0, 0, 0.5], ["Al", "4d", 0, 0.5, 0.25]]}}, "values": {"volume_Å3_per_atom": 15.49, "density_g_per_cm3": 7.02, "formation_energy_eV_per_atom": -0.469, "band_gap_eV": 0.0, "magnetic_order": "none"}, "measured": ["Measured at an unlisted temperature: a = 3.841 Å and c = 8.540 Å (Condron et al., Inorganic Chemistry, 2003; COD 4312726). The relaxed volume is 1.7% smaller."], "notes_on_the_results": {"notes": ["Relaxed TaAl₃: space group I4/mmm, 4 atoms in the primitive cell, 15.49 Å³ per atom, 7.02 g/cm³", "Neighbours: Ta has 12 Al (4 at 2.70 and 8 at 2.86 Å) [cuboctahedron]. Al1 has 4 Ta at 2.70 Å and 8 Al at 2.86 Å [cuboctahedron]. Al2 has 8 Al (4 at 2.70 and 4 at 2.86 Å) and 4 Ta at 2.86 Å [cuboctahedron]. The shortest Ta–Ta distance is 3.82 Å.", "Formation energy: −0.469 eV per atom, from bcc Ta (space group Im-3m) and fcc Al (space group Fm-3m).", "Magnetism: no moments. No lower state with moments came from a search in r²SCAN, or from a start with high spins in r²SCAN0.", "r²SCAN had relaxed the crystal to 15.64 Å³ per atom.", "Band gap (r²SCAN0): none, so it is a metal."]}, "run_times": {"this_calculation": ["r²SCAN single point, 5 runs (4 atoms): from 3 s (512 k-points, spin-polarised, light settings) to 11 s (3,456 k-points) on 4 vCPUs, summing to 29 s.", "r²SCAN relaxation, 2 runs (4 atoms, 5 steps): 5 s (600 k-points) and 10 s (3,456 k-points) on 4 vCPUs (AMD EPYC).", "r²SCAN0 single point, 3 runs (4 atoms, 432 k-points): from 26 s to 53 s (spin-polarised) on 16 vCPUs, summing to 2.1 min.", "r²SCAN0 relaxation (4 atoms, 432 k-points, 4 steps): 71 s on 16 vCPUs (AMD EPYC).", "Together these used 56 vCPU-minutes."]}}